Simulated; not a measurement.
{"material": "amorphous SiO₂/largely crystalline HfO₂ with an oxide layer of 75% Al and 25% Ga", "family": "dipole layers between amorphous silica and largely crystalline hafnia", "design": {"dopant": "Ga", "codopant": "Al", "share": 75}, "added_cations_1e14_per_cm2": {"Al": 5.44, "Ga": 1.81}, "method": "Learned potentials made this structure. NEP89 quenched the two films, and PET-MAD relaxed them, and then, with every mass set to 25 u, melted the middle of the stack at 5000 K, held it at 3200 K for 4.5 ps, cooled it to 1400 K in 9 ps and then to 100 K, and relaxed it. r²SCAN at 500 eV (PAW, Γ point, dipole correction) then relaxed it for up to 12 steps, towards 0.12 eV/Å. Atoms tagged 0 stayed where the potentials put them, and those tagged 2 moved as one body. The undoped stacks' and crystalline oxides' values were calculated beforehand in the DFT code, with the same PAW files. A threshold shift is the vacuum step of a blank, which is the same stack with a layer of HfO₂, less this stack's.", "check_against_measurements": "This method missed its check: for six elements, differences between mean shifts were 0.32 V off, where 0.25 was allowed and predicting no change gives 0.44. That supports a large change's direction, and not its size. The other quantities are unchecked. Measured with Al alone, in other stacks: +40 mV for each 10¹⁴/cm² (Suarez-Segovia et al., IEEE Electron Device Letters), and +0.12 V for 0.56 nm of its oxide (Zheng et al., IEEE Transactions on Electron Devices, 2022). No measured shift was compared for Ga.", "limits": "There is no silicon channel, gate metal or fixed charge, and the layer was put at the interface by hand. The potentials have no explicit long-range electrostatics. PET-MAD's energies favour large dipoles more than r²SCAN's do, so it probably exaggerates differences between layers. The slab's free faces can set its gap. The melt's height is fixed by an assumed volume for each oxide, which the added thickness mostly repeats.", "note": "This is one small glass. Its step scatters from glass to glass by 0.6 to 1.2 V, depending on the layer, so only the mean of many is a prediction. A state's shares are as the DFT code divides it among the atoms, and another division would give other shares.", "zero_of_the_shifts": "The blank only adds HfO₂ to HfO₂, which should shift nothing, yet its vacuum step lies 0.26 ± 0.05 V from that of the stack with no layer, for an unknown cause. So the zero of these shifts is unsure by about that much, and those from the blank were mostly more negative than the measured ones.", "threshold_shift_of_all_cells_V": {"mean": 0.193, "standard_error": 0.076, "cells": 128, "mean_from_the_stack_with_no_layer": 0.458}, "r2SCAN": {"vacuum_step_hafnia_less_silica_eV": -2.454, "slab_gap_eV": 3.698, "highest_filled_state_shares": {"Si": 0.01, "O": 0.95, "Hf": 0.01, "Al": 0.03, "Ga": 0.0}, "lowest_empty_state_shares": {"Si": 0.0, "O": 0.39, "Hf": 0.6, "Al": 0.0, "Ga": 0.0}, "threshold_shift_V": 1.081, "largest_force_left_eV_per_angstrom": 0.126, "dopants": {"Al": {"effective_coordination_number": 4.11, "oxygen_bond_angstrom": 1.799, "share_of_its_oxygens_on_Si": 0.4, "share_of_its_oxygens_on_Hf": 0.45}, "Ga": {"effective_coordination_number": 3.77, "oxygen_bond_angstrom": 1.861, "share_of_its_oxygens_on_Si": 0.29, "share_of_its_oxygens_on_Hf": 0.57}}, "Si_O_Si_bridges": 42, "oxygens_on_one_Si": 12, "O_O_bonds": 0}, "structure_from_the_learned_potentials": {"cell_angstrom": [10.5, 10.5, 29.0], "elements": "Si Si Si O Si O Si O O O O Si Si Si Si O O Si O Si Si O O Si O Si O O Si O O Si O Si O Si Si O Si Si Si O O O O O O O O Si O O O O Si O O O O O O O O O O O O O O O O O O Hf Hf O O O O O O O O O Hf O O O O O O O O Hf O O O Hf O Hf O O Hf O Hf Hf Hf O O O Hf O O Hf Hf O O Hf O O Hf Hf O O O Hf Hf O O Hf Hf O Hf O O O O Hf Hf O O Hf O O Al O O O O O O O Al O Al O Al O Ga Al O Ga O Al", "tags": "10111100011101110101110110100110100001000111000001010100100100000101011121111211211122212221211122121122112222222211222211212111121121211212122111111111111111111111", "positions_angstrom": [[2.732, 7.16, 11.542], [4.583, 10.281, 6.415], [5.365, 5.976, 11.365], [8.035, 8.812, 10.552], [5.389, 0.412, 12.379], [8.374, 3.956, 10.357], [7.96, 3.932, 8.8], [3.571, 0.845, 5.657], [2.392, 4.998, 7.919], [10.496, 9.088, 10.274], [5.746, 6.793, 9.992], [10.294, 6.225, 12.314], [2.43, 1.911, 6.174], [2.742, 10.393, 11.59], [4.569, 2.925, 10.821], [3.181, 0.5, 10.134], [4.439, 0.126, 8.018], [1.55, 2.459, 12.016], [9.932, 1.533, 7.673], [9.332, 3.436, 11.569], [9.186, 9.92, 10.87], [4.149, 6.668, 12.222], [4.771, 2.489, 9.195], [4.417, 3.608, 16.1], [5.184, 4.411, 11.095], [3.667, 1.329, 8.819], [3.031, 6.512, 10.075], [2.744, 3.464, 5.745], [8.448, 7.494, 6.971], [1.402, 6.498, 12.235], [3.824, 0.241, 12.774], [3.612, 7.319, 6.702], [1.316, 3.042, 13.482], [7.721, 10.218, 6.233], [0.664, 5.128, 6.053], [2.115, 6.365, 8.75], [6.062, 6.389, 8.44], [8.457, 2.471, 12.47], [2.249, 4.91, 6.294], [8.604, 1.15, 8.527], [9.87, 1.815, 6.069], [3.001, 2.946, 11.324], [9.47, 6.824, 11.06], [6.506, 0.477, 13.604], [9.361, 3.34, 5.732], [0.924, 1.578, 5.604], [7.606, 2.42, 8.342], [9.434, 7.773, 8.249], [8.337, 8.736, 5.931], [10.035, 7.611, 9.731], [4.711, 6.505, 7.58], [2.562, 8.772, 11.546], [7.852, 10.403, 7.846], [5.483, 1.856, 11.629], [9.651, 4.77, 6.475], [9.295, 4.494, 8.048], [0.667, 6.5, 9.377], [6.132, 10.405, 5.888], [3.072, 6.178, 5.645], [9.739, 4.729, 12.49], [4.128, 8.732, 6.115], [7.008, 7.414, 7.665], [8.808, 6.131, 6.141], [6.715, 4.896, 8.43], [2.352, 7.602, 7.711], [10.448, 8.206, 16.024], [8.712, 0.802, 5.49], [8.484, 2.398, 15.069], [2.51, 1.845, 7.801], [8.987, 0.797, 10.024], [6.736, 6.438, 12.177], [0.299, 2.915, 11.061], [8.662, 1.704, 23.437], [3.044, 7.047, 19.388], [8.496, 0.115, 19.358], [4.388, 7.343, 17.842], [5.371, 4.972, 16.371], [8.631, 3.455, 21.482], [6.124, 9.071, 16.108], [8.596, 10.463, 14.914], [0.977, 8.69, 23.51], [4.438, 8.72, 19.912], [1.858, 8.649, 19.642], [9.514, 6.484, 17.661], [4.786, 5.193, 21.967], [8.665, 8.697, 23.446], [8.629, 10.444, 21.49], [7.275, 5.15, 19.292], [5.906, 3.446, 21.67], [3.416, 1.697, 23.449], [8.634, 6.955, 21.481], [4.589, 1.762, 19.875], [0.661, 6.949, 21.681], [3.148, 3.413, 19.35], [7.281, 1.754, 19.714], [9.804, 5.186, 19.85], [3.417, 8.688, 23.437], [7.375, 6.946, 23.063], [1.776, 3.434, 17.828], [10.041, 5.201, 21.968], [9.656, 6.896, 13.684], [7.986, 5.616, 15.258], [7.37, 3.45, 23.063], [3.382, 6.926, 21.489], [8.489, 6.811, 19.319], [3.044, 10.298, 19.382], [10.042, 8.696, 21.98], [3.376, 10.45, 21.492], [3.377, 3.437, 21.483], [3.415, 5.184, 23.443], [10.042, 1.698, 21.975], [0.975, 1.699, 23.505], [0.972, 5.199, 23.501], [7.373, 10.448, 23.071], [5.689, 5.853, 18.144], [7.224, 8.369, 13.566], [0.654, 3.448, 21.684], [2.126, 10.444, 23.08], [6.226, 8.694, 23.494], [0.655, 10.446, 21.697], [8.384, 3.434, 19.349], [7.252, 3.712, 15.749], [6.22, 5.197, 23.492], [9.39, 0.541, 17.562], [8.662, 5.205, 23.434], [0.588, 5.083, 18.104], [5.761, 1.467, 18.33], [4.418, 10.414, 17.896], [9.853, 1.68, 19.836], [2.125, 6.94, 23.074], [0.494, 8.575, 17.846], [2.09, 1.664, 19.582], [4.785, 1.698, 21.973], [9.499, 8.719, 19.457], [6.223, 1.703, 23.496], [1.609, 6.902, 17.848], [6.84, 7.519, 18.397], [4.793, 8.692, 21.97], [0.632, 1.753, 18.105], [5.901, 10.447, 21.686], [7.083, 3.058, 17.608], [2.126, 3.444, 23.072], [5.907, 6.943, 21.672], [4.553, 5.204, 19.66], [5.603, 8.901, 17.772], [0.47, 4.946, 15.881], [9.742, 3.434, 17.925], [5.555, 2.798, 15.255], [0.528, 1.937, 15.979], [5.693, 9.578, 11.546], [2.05, 5.159, 19.604], [4.358, 2.972, 17.644], [6.894, 8.367, 11.761], [1.47, 10.353, 17.862], [8.301, 1.03, 13.4], [3.003, 3.758, 15.46], [7.026, 9.623, 14.8], [1.476, 0.808, 12.004], [9.961, 6.488, 15.591], [1.294, 3.426, 15.181], [9.113, 10.335, 12.394], [7.756, 6.634, 13.77], [6.802, 10.152, 18.473], [9.43, 1.14, 15.884]]}, "structure_after_r2SCAN": {"cell_angstrom": [10.5, 10.5, 29.0], "elements": "Si Si Si O Si O Si O O O O Si Si Si Si O O Si O Si Si O O Si O Si O O Si O O Si O Si O Si Si O Si Si Si O O O O O O O O Si O O O O Si O O O O O O O O O O O O O O O O O O Hf Hf O O O O O O O O O Hf O O O O O O O O Hf O O O Hf O Hf O O Hf O Hf Hf Hf O O O Hf O O Hf Hf O O Hf O O Hf Hf O O O Hf Hf O O Hf Hf O Hf O O O O Hf Hf O O Hf O O Al O O O O O O O Al O Al O Al O Ga Al O Ga O Al", "tags": "10111100011101110101110110100110100001000111000001010100100100000101011121111211211122212221211122121122112222222211222211212111121121211212122111111111111111111111", "positions_angstrom": [[2.843, 7.175, 11.53], [4.583, 10.281, 6.415], [5.467, 5.966, 11.36], [8.18, 8.842, 10.514], [5.541, 0.402, 12.357], [8.411, 3.987, 10.346], [7.96, 3.932, 8.8], [3.571, 0.845, 5.657], [2.392, 4.998, 7.919], [10.607, 9.154, 10.184], [5.797, 6.808, 9.992], [10.442, 6.25, 12.312], [2.43, 1.911, 6.174], [2.85, 10.407, 11.623], [4.65, 2.92, 10.81], [3.217, 0.504, 10.148], [4.439, 0.126, 8.018], [1.636, 2.491, 11.964], [9.932, 1.533, 7.673], [9.401, 3.469, 11.527], [9.318, 9.969, 10.832], [4.249, 6.659, 12.203], [4.771, 2.489, 9.195], [4.712, 3.58, 15.921], [5.281, 4.399, 11.097], [3.667, 1.329, 8.819], [3.067, 6.538, 10.051], [2.744, 3.464, 5.745], [8.448, 7.494, 6.971], [1.544, 6.483, 12.256], [3.979, 0.227, 12.772], [3.612, 7.319, 6.702], [1.416, 3.172, 13.382], [7.721, 10.218, 6.233], [0.664, 5.128, 6.053], [2.115, 6.365, 8.75], [6.062, 6.389, 8.44], [8.51, 2.523, 12.44], [2.249, 4.91, 6.294], [8.604, 1.15, 8.527], [9.87, 1.815, 6.069], [3.084, 2.963, 11.293], [9.589, 6.947, 11.141], [6.707, 0.457, 13.554], [9.361, 3.34, 5.732], [0.924, 1.578, 5.604], [7.606, 2.42, 8.342], [9.434, 7.773, 8.249], [8.337, 8.736, 5.931], [10.07, 7.668, 9.725], [4.711, 6.505, 7.58], [2.658, 8.784, 11.581], [7.852, 10.403, 7.846], [5.581, 1.851, 11.608], [9.651, 4.77, 6.475], [9.295, 4.494, 8.048], [0.672, 6.508, 9.393], [6.132, 10.405, 5.888], [3.072, 6.178, 5.645], [9.815, 4.778, 12.431], [4.128, 8.732, 6.115], [7.008, 7.414, 7.665], [8.808, 6.131, 6.141], [6.715, 4.896, 8.43], [2.352, 7.602, 7.711], [11.114, 8.449, 15.839], [8.712, 0.802, 5.49], [8.863, 2.303, 14.932], [2.51, 1.845, 7.801], [9.015, 0.842, 10.023], [6.845, 6.435, 12.142], [0.358, 2.91, 11.023], [9.085, 1.817, 23.228], [3.434, 7.149, 19.187], [8.894, 0.199, 19.182], [4.746, 7.386, 17.658], [5.589, 4.956, 16.208], [9.055, 3.568, 21.274], [6.427, 8.996, 16.015], [8.84, 10.404, 14.863], [1.4, 8.803, 23.301], [4.917, 8.849, 19.664], [2.308, 8.813, 19.454], [9.888, 6.652, 17.373], [5.21, 5.306, 21.758], [9.089, 8.81, 23.237], [9.052, 10.557, 21.282], [7.696, 5.242, 19.006], [6.329, 3.559, 21.461], [3.839, 1.81, 23.24], [9.058, 7.068, 21.272], [4.991, 1.825, 19.683], [1.085, 7.062, 21.472], [3.55, 3.522, 19.154], [7.686, 1.843, 19.529], [10.204, 5.329, 19.631], [3.841, 8.801, 23.228], [7.799, 7.059, 22.854], [2.158, 3.561, 17.643], [10.465, 5.314, 21.759], [9.873, 6.895, 13.739], [7.995, 5.487, 15.073], [7.794, 3.563, 22.854], [3.806, 7.039, 21.28], [8.89, 6.928, 19.076], [3.495, 10.467, 19.18], [10.465, 8.809, 21.771], [3.8, 10.562, 21.283], [3.8, 3.55, 21.274], [3.839, 5.297, 23.234], [10.466, 1.811, 21.766], [1.398, 1.812, 23.296], [1.396, 5.312, 23.292], [7.797, 10.561, 22.862], [6.075, 5.92, 17.894], [7.484, 8.36, 13.457], [1.077, 3.561, 21.475], [2.55, 10.557, 22.871], [6.65, 8.807, 23.286], [1.078, 10.559, 21.488], [8.765, 3.532, 19.134], [7.548, 3.612, 15.487], [6.644, 5.31, 23.283], [9.911, 0.456, 17.412], [9.086, 5.318, 23.225], [0.978, 5.209, 17.926], [6.176, 1.545, 18.132], [4.838, 10.518, 17.689], [10.248, 1.772, 19.631], [2.549, 7.053, 22.865], [0.942, 8.821, 17.712], [2.478, 1.805, 19.431], [5.208, 1.811, 21.764], [9.924, 8.816, 19.316], [6.646, 1.816, 23.287], [1.948, 7.049, 17.734], [7.201, 7.609, 18.278], [5.217, 8.805, 21.761], [1.041, 1.87, 17.938], [6.324, 10.56, 21.477], [7.468, 3.1, 17.405], [2.549, 3.557, 22.863], [6.331, 7.056, 21.463], [4.982, 5.284, 19.443], [5.953, 8.964, 17.699], [0.901, 5.092, 15.739], [10.139, 3.537, 17.744], [5.831, 2.712, 15.111], [0.871, 1.983, 15.836], [5.841, 9.571, 11.522], [2.46, 5.271, 19.418], [4.681, 2.958, 17.469], [7.03, 8.342, 11.696], [1.992, 10.529, 17.67], [8.494, 1.058, 13.363], [3.314, 3.71, 15.246], [7.278, 9.589, 14.701], [1.606, 0.847, 12.069], [10.599, 6.752, 15.473], [1.59, 3.498, 15.057], [9.333, 10.396, 12.353], [7.935, 6.62, 13.713], [7.223, 10.24, 18.277], [9.841, 1.046, 15.716]]}, "run_times": ["melt and quench of 2 cells with the learned potential PET-MAD, 64 runs (164 atoms): 2,020 to 6,448 s each on 4 vCPUs (AMD EPYC, Intel Xeon).", "r²SCAN relaxation, 128 runs (164 atoms): 102 to 666 s each on 16 vCPUs (AMD EPYC, Intel Xeon).", "HSE06 single point, 4 runs (164 atoms): 408 to 1,128 s each on 16 vCPUs (AMD EPYC, Intel Xeon)."]}